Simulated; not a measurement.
{"formula": "Mg13Ag2", "space_group": "P-1", "property": "relaxed structure and formation energy", "method": {"name": "r²SCAN", "program": "dft", "known_error": "On alloys and other crystals with few anions or none in our tests, it missed measured formation enthalpies by 0.05 eV per atom and volumes by 1.5% on average. Its competing phases and elements may have used any of our builds. Put on one zero, their energies agreed within 0.13 meV per atom in nine of ten, but about one magnetic run in fifty ended in another state."}, "notes": ["The hull is built from a list of measured and predicted phases of these elements, in the same method. Most of those were relaxed by a learned potential and then loosely by DFT, which in a few left the potential's cell as it was.", "In our tests the cohesive energies of 22 transition metals missed by 0.4 eV per atom on average, and a compound carries its elements' errors in proportion.", "The states at the Fermi level are averaged over about 0.1 eV.", "A label such as Mg1 counts that element's sites, in the structure's order.", "The formation energy is relative to hcp Mg and fcc Ag.", "Our list of phases has no other structure of this formula, so none was compared."], "values": {"formation_energy_eV_per_atom": -0.038, "energy_above_hull_meV_per_atom": 36, "cohesive_energy_eV_per_atom": 1.9, "band_gap_eV": 0.0, "states_at_fermi_level_per_eV_per_atom": 0.34, "unenhanced_sommerfeld_coefficient_mJ_per_K2_per_mol_of_atoms": 0.79, "density_g_per_cm3": 2.77, "volume_Å3_per_atom": 21.23, "magnetic_order": "none", "dimensions_of_bonding": 3, "is_polar": false, "nearest_neighbours_Å": {"Mg–Ag": 2.83, "Mg–Mg": 2.94}, "neighbours": {"Mg1": "2 Ag at 2.86 Å and 8 Mg at 2.94 to 3.39 Å", "Mg2": "2 Ag at 2.84 and 2.92 Å and 10 Mg at 3.03 to 3.39 Å [distorted anticuboctahedron]", "Mg3": "11 Mg at 2.94 to 3.45 Å and 1 Ag at 3.21 Å", "Mg4": "2 Ag at 2.85 and 2.88 Å and 10 Mg at 3.04 to 3.42 Å", "Mg5": "12 Mg at 3.01 to 3.45 Å", "Mg6": "2 Ag at 2.92 and 3.00 Å and 11 Mg at 3.06 to 3.43 Å", "Mg7": "1 Ag at 2.83 Å and 11 Mg at 3.04 to 3.41 Å", "Ag": "9 Mg at 2.83 to 3.21 Å"}, "shortest_distances_of_other_pairs_Å": {"Ag–Ag": 3.7}, "lowest_mixture_of_other_formulas": [{"formula": "Mg26Ag7", "space_group": "Fm-3", "share_of_atoms": 0.629, "formation_energy_eV_per_atom": -0.117, "structure_is_from": "the Materials Project"}, {"formula": "Mg", "share_of_atoms": 0.371}], "energy_above_that_mixture_meV_per_atom": 36}, "structure": {"cell": {"a": 6.016, "b": 7.494, "c": 7.886, "alpha": 65.85, "beta": 79.15, "gamma": 83.8}, "sites": [["Mg", "1a", 0, 0, 0], ["Mg", "2i", 0.1267, 0.4768, 0.7534], ["Mg", "2i", 0.1963, 0.2134, 0.174], ["Mg", "2i", 0.2538, 0.9386, 0.5806], ["Mg", "2i", 0.3211, 0.6654, 0.9801], ["Mg", "2i", 0.3623, 0.4121, 0.3955], ["Mg", "2i", 0.4849, 0.1387, 0.7925], ["Ag", "2i", 0.0621, 0.7635, 0.3799]], "relaxed_in": "r²SCAN", "before_relaxation": {"source": "a calculated one from the Alexandria database", "space_group": "P-1", "cell": {"a": 6.25, "b": 7.408, "c": 7.915, "alpha": 65.92, "beta": 76.73, "gamma": 83.44}, "sites": [["Mg", "1a", 0, 0, 0], ["Mg", "2i", 0.126, 0.4772, 0.7535], ["Mg", "2i", 0.1968, 0.212, 0.1711], ["Mg", "2i", 0.254, 0.9403, 0.5798], ["Mg", "2i", 0.3222, 0.6665, 0.9762], ["Mg", "2i", 0.3647, 0.4101, 0.3922], ["Mg", "2i", 0.4824, 0.1399, 0.7919], ["Ag", "2i", 0.0668, 0.7622, 0.38]]}}, "notes_on_the_results": {"notes": ["DFT reaches this structure both by itself and after a learned potential has taken the relaxation's first steps. No distortion of lower symmetry was looked for, except any that an order of spins or orbitals brings, so the crystal may be unstable against one.", "The relaxed crystal is itself among the listed phases, one from Alexandria.", "No moments survive from a start with parallel spins."]}, "run_times": {"relaxation_and_ground_state": ["The learned potential PET-MAD, first guess at the structure, which DFT may not use (15 atoms): 15 s on 4 vCPUs (Intel Xeon).", "r²SCAN single point, 5 runs (15 atoms): from 8 s (120 k-points, light settings) to 15 s (120 k-points, spin-polarised, light settings) on 16 vCPUs (AMD EPYC), summing to 58 s.", "r²SCAN relaxation, 4 runs (15 atoms): from 12 s (60 k-points, 4 steps) to 33 s (140 k-points, 10 steps) on 16 vCPUs (AMD EPYC), summing to 97 s.", "r²SCAN single point with band energies (15 atoms, 160 k-points, bands at 403 k-points): 26 s on 16 vCPUs (AMD EPYC).", "Together these used 49 vCPU-minutes."]}}